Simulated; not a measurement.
{"fragment": "Al(iPr-amd)(CH3)", "formula": "AlC9H20N2", "abbreviations": {"iPr-amd": "N,N'-diisopropylacetamidinate, C8H17N2"}, "face": "NiAl(100)", "about": "Part of a network of reactions for the thermal atomic layer deposition of NiAl on itself. The slab was cut from the crystal at rev-vdW-DF2's lattice (a = 2.881 Å), and is 8.6 Å thick, with its lowest 57% of atoms held and Al outermost. In rev-vdW-DF2 its surface energy is 26% above that of the lowest face that was tried, (110), at chemical potentials midway between those of the film's equilibria with its two neighbouring solids. In rev-vdW-DF2's tests of this slab with Cl, CO and an adatom, a finer k-mesh than the energies' moved an energy of adsorption by up to 0.02 eV (1.4%), a wider cell (where the site was the same) by 0.007 eV (0.4%), and more held layers by 0.03 eV (1.9%), where the percentages are of those energies' mean size.", "method": "Plane-wave PAW DFT. rev-vdW-DF2 made the structures and vibrations, from starts that learned potentials proposed, and r²SCAN+rVV10, optB88-vdW and RPBE are single points on those structures. optB88-vdW is close kin to rev-vdW-DF2, so their agreement shows little, and RPBE has no dispersion, so it binds large fragments too weakly. A star marks what is adsorbed. Each fragment is alone in its cell on a clean face, where a film that grows is crowded and rough. Energies are electronic, with no zero-point energy unless they say so. The slab is Al72Ni54, with its lowest 72 atoms held, in a cell of 1.49 nm² by 27.5 Å, with a dipole correction. Its k-mesh is 2×2 shifted for structures and 3×3 shifted for energies, which are extrapolated from a Gaussian smearing of 0.2 eV. Each energy had a search for lower electronic states. rev-vdW-DF2's also tested for a magnet, and the other methods have spin only where it found one. Free molecules and solids were relaxed in rev-vdW-DF2 too, in cells and meshes of their own, and each method has one cutoff for them and the slab. Atoms count as bonded within 1.22 times the sum of their covalent radii plus 0.1 Å, and hollows of different stacking aren't told apart. Wavenumbers are with the slab held still, so by the reduced mass the stretch of a bond to one of its atoms is too low, by up to about half where that atom is much the lighter.", "search": "The learned potential PET-MAD relaxed 112 starts, which were made by docking it at random sites. It then tried 96 changes to the lowest. Another learned potential relaxed 144 more starts. DFT relaxed 3 of the proposed structures.", "known_errors": ["Against 9 binding energies of H, O and small molecules on Ru, Rh and Ir, derived from measurements, the mean absolute error was 0.33 eV (29% of the mean size) in rev-vdW-DF2, 0.49 (43%) in r²SCAN+rVV10, 0.33 (29%) in optB88-vdW and 0.29 (25%) in RPBE. In rev-vdW-DF2, all of them were too strong. RPBE's error is mostly that of NH₃ and two alkanes, which it binds too weakly or not at all. In rev-vdW-DF2, 7 differences between them of over 0.2 eV (0.61 on average) were 25% off, and 100% had the right sign. So rev-vdW-DF2 missed our pass mark (0.2 eV and 25%, with differences under 50% off and 85% right in sign). Trends between faces are barely tested. No measured case had a halogen, a precursor or a large ligand, or was on Mo or a compound.", "In all 26 whole reactions that were checked against tabulated enthalpies (of metal halides, carbonyls and RuO₄), all four methods put the way from the gaseous precursor to the film too far uphill, by a mean 1.6 to 1.9 eV a molecule (47% to 57% of the mean size). Their spread doesn't show this error, and how it's shared among the steps is unknown.", "A random 75 early fragments were searched again, about three times as hard and from another seed. In rev-vdW-DF2 that found a state over 0.1 eV lower (3% of a mean formation energy) in 6 of them, by at most 0.8 eV. The larger ones among them had had about 50 to 65 starts on PET-MAD, where later ones have 112."], "first_starts_that_became_something_else_on_PET-MAD": {"Al(iPr-amd)* + CH3*": 4, "Al(CH3CH(CH3)N)(CH3)* + CH3CH(CH3)NCCH3*": 1}, "formation_energy_eV": {"reaction": "Al(solid) + 9 CH4(g) + 2 NH3(g) → Al(iPr-amd)(CH3)* + 11 H2(g)", "rev-vdW-DF2": 3.87, "r²SCAN+rVV10": 4.62, "optB88-vdW": 3.43, "RPBE": 7.83, "range": "4.40 eV, 89% of their mean size (1.19 eV without RPBE)", "signs": "agree"}, "in_rev-vdW-DF2": {"bonded": "Al to 3 Al; C to 1 Al; N to 1 Al (×2)", "bonds_to_the_slab_Å": {"Al1–Al(s)": [2.51, 3.14, 3.16], "C10–Al(s)": [2.07], "N11–Al(s)": [2.02], "N22–Al(s)": [2.01]}, "own_bonds_Å": {"Al1–C2": 1.99, "Al1–C10": 2.52, "C6–C10": 1.52, "Al1–N11": 1.99, "C10–N11": 1.57, "N11–C12": 1.51, "C12–C14": 1.53, "C12–C18": 1.53, "Al1–N22": 1.99, "C10–N22": 1.57, "N22–C23": 1.51, "C23–C25": 1.53, "C23–C29": 1.53}, "bader_charge_e": "not given, as its basins were doubtful", "work_function_eV": {"clean": 4.24, "with_it": 3.56}, "largest_move_of_a_slab_atom_Å": 0.19, "poses_and_their_eV_above_it_on_the_structures_mesh": [["Al to 3 Al; C to 1 Al; N to 1 Al (×2)", 0.0], ["Al to 3 Al; C to 1 Al; N to 1 Al (×2)", 0.05], ["Al to 3 Al; C to 1 Al; N to 1 Al (×2)", 0.2]], "structure_Å": "Al1 0.00 0.00 2.32; C2 0.76 -0.02 4.15; H3 1.17 0.96 4.45; H4 0.04 -0.33 4.93; H5 1.61 -0.72 4.20; C6 -3.56 0.03 3.03; H7 -3.18 0.11 4.06; H8 -4.25 0.87 2.86; H9 -4.18 -0.87 2.96; C10 -2.49 0.02 1.94; N11 -1.54 -1.23 2.03; C12 -1.72 -2.19 3.17; H13 -1.86 -1.59 4.08; C14 -2.90 -3.16 3.06; H15 -3.07 -3.65 4.03; H16 -3.85 -2.70 2.74; H17 -2.66 -3.97 2.34; C18 -0.46 -3.03 3.35; H19 -0.33 -3.72 2.50; H20 -0.54 -3.65 4.26; H21 0.46 -2.43 3.44; N22 -1.52 1.25 2.02; C23 -1.63 2.21 3.18; H24 -1.67 1.60 4.10; C25 -0.37 3.08 3.25; H26 -0.32 3.59 4.22; H27 -0.39 3.85 2.46; H28 0.56 2.51 3.12; C29 -2.83 3.17 3.18; H30 -3.80 2.69 3.05; H31 -2.71 3.93 2.39; H32 -2.85 3.72 4.14; Al(s) -1.24 1.93 0.15; Al(s) 0.95 0.02 -0.01; Al(s) -1.24 -1.90 0.15; Al(s) -3.31 0.02 0.05"}, "run_times": ["a search for a fragment's poses with the learned potential PET-MAD (158 atoms): 1,069 s on 16 vCPUs (AMD EPYC).", "relaxations with a learned potential, and not DFT (158 atoms): 41 s on one shared H100.", "rev-vdW-DF2 relaxation of a slab, 4 runs (126 to 158 atoms): 69 to 339 s each on 16 vCPUs (AMD EPYC, Intel Xeon).", "rev-vdW-DF2 single point on a slab, with a search for lower electronic states, 3 runs (126 to 158 atoms): 41 to 3,769 s each on 16 vCPUs (AMD EPYC, Intel Xeon).", "r²SCAN+rVV10 single point on a slab, with a search for lower electronic states, 2 runs (126 to 158 atoms): 311 to 606 s each on 16 vCPUs (Intel Xeon).", "optB88-vdW single point on a slab, with a search for lower electronic states, 2 runs (126 to 158 atoms): 131 to 259 s each on 16 vCPUs (AMD EPYC, Intel Xeon).", "RPBE single point on a slab, with a search for lower electronic states, 2 runs (126 to 158 atoms): 112 to 196 s each on 16 vCPUs (AMD EPYC, Intel Xeon).", "rev-vdW-DF2 force constants of an adsorbate by finite differences in the DFT code, 6 runs (158 atoms): 882 to 1,621 s each on 16 vCPUs (AMD EPYC, Intel Xeon)."]}